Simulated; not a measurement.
{"formula": "Co2MnSi", "space_group": "Fm-3m", "property": "dilute substitutional solute", "of": {"solute": "Au"}, "method": {"name": "r²SCAN supercell, relaxed in a fixed cell and corrected for its strain", "program": "dft", "known_error": "In pure non-magnetic metals, plain r²SCAN missed 22 measured heats of solution by 0.13 eV on average and up to 0.5, 32 changes of volume by 0.6 Å³ and up to 3.8, with transition metals' the worst, and 18 bindings with a vacancy by 0.07 eV and up to 0.2, and all three heats at saturation were 0.3 to 0.7 eV too high; no compound was checked; no magnet was checked in this functional."}, "notes": ["One atom of Au took the place of one of Co or Mn or Si in a ferromagnetic supercell of 64 atoms that repeats every 9.7 Å, and the atoms were relaxed in the fixed cell. Each of three unlike sites was calculated.", "No site between the atoms was calculated. Each relaxation kept its starting symmetry, so a lower form with less would have been missed. Zero-point motion and the entropy of vibrations are left out.", "The remaining notes are on the crystal's structure and ground state.", "r²SCAN can give a metal moments that are too large, or that the real one lacks, and can choose the wrong order."], "values": {"replaces": "Co", "heat_of_solution_from_its_element_eV": 1.1, "chemical_potential_of_the_replaced_atom_for_that_heat_from_its_element_eV": -0.57, "heat_of_solution_at_saturation_eV": 1.36, "change_of_volume_Å3_per_solute_atom": 11.6, "solute_moment_μB": 0.1}, "structure": {"cell": {"a": 5.584}, "sites": [["Co", "8c", 0.25, 0.25, 0.25], ["Mn", "4a", 0, 0, 0], ["Si", "4b", 0.5, 0.5, 0.5]], "relaxed_in": "r²SCAN", "starting_structure": "a calculated one from the Materials Project"}, "ground_state": {"method": "r²SCAN", "program": "dft", "energy_above_hull_meV_per_atom": 0, "magnetic_order": "ferromagnetic"}, "notes_on_the_results": {"notes": ["Its heat of solution on Co is 1.10 eV, counted from fcc Au (space group Fm-3m). That is for the growth of the host that favours the solute most, with a chemical potential, counted from the element at 0 K, of −0.57 eV for Co, in equilibrium with solid MnCoSi from the Materials Project. It would be 1.80 eV on Mn and 1.98 eV on Si, in the growth that favours each. So those differences aren't site preferences. In a growth in which the host is poorest in Co, the Au prefers the site of Co to that of Mn by 1.27 eV. In a growth in which the host is poorest in Mn, the Au prefers the site of Co to that of Mn by 0.13 eV. In a growth in which the host is poorest in Si, the Au prefers the site of Co to that of Si by 0.30 eV. At saturation the heat on Co is 1.36 eV, with chemical potentials, counted from the elements at 0 K, of −0.25 eV for Au and −0.56 eV for Co, in equilibrium with solid CoSi from the Materials Project and solid MnAu from the Materials Project. The higher that is, the less dissolves.", "Relaxing moves the nearest atoms: 4 Mn by 0.10 Å outwards on average; 4 Si by 0.13 Å outwards on average; 6 Co by 0.01 Å inwards on average. By the cell's stress and the host's bulk modulus, each atom of Au would swell the crystal by 11.6 Å³, or 106% of a mean atom's volume. For the fixed cell's strain, 0.09 eV has been taken off its energy there. For so large a misfit, larger cells changed the heats by up to 0.2 eV in our tests. The Au has a moment of 0.15 μB, along the host's. It changes the crystal's net moment by +2.00 μB."]}, "run_times": {"this_property": ["Choice of a supercell: 2 s on 16 vCPUs (Intel Xeon).", "r²SCAN single point, 3 runs (4 atoms, 3,456 k-points, spin-polarised): 6 to 8 s each on 4 vCPUs (AMD EPYC), summing to 21 s.", "r²SCAN single point, 3 runs (64 atoms, 6×6×6 k-mesh, spin-polarised): 92 s to 2.6 min each on 16 vCPUs (AMD EPYC), summing to 5.8 min.", "r²SCAN relaxation in a fixed cell, 6 runs (64 atoms, 3×3×3 k-mesh, spin-polarised): from 33 s to 59 s (both of those: 4 steps) on 16 vCPUs (AMD EPYC), summing to 4.5 min.", "Together these used 2.8 vCPU-hours.", "Its runs, timed or not, include those on the perfect crystal, but not any shared ones behind its elements' energies and its competing phases."]}}